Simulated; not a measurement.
{"subject": "A step of wet etching: the In–As bond of In(OH)₂(H₂O)–AsH₂, attacked in water by H₂O₂, as an oxidant, with no further water molecules", "context": "The cluster is a free molecule that stands for one site of InAs, with no lattice to hold it. A metal starts with at most four neighbours here, fewer than it has in many solids, and so may react far more easily than its film. Its levels include its uptake of water, which is taken to be fast, so they aren't like for like with a nonmetal's. It can take up only the case's own few waters, which it shares with any second metal, so it may still have too few. The etchant is met in peroxide baths. Clusters and etchants are crossed systematically, so this needn't be a workable etch, and one step's rate isn't a film's etch rate.", "cluster_smiles": "[OH][In:1]([OH])(<-[OH2])[AsH2:2]", "etchant_smiles": "[OH:3][OH:4]", "numbered_atoms": "1 is the centre, 2 leaves it, and 3 or an atom like it attacks, and parts from 4. Protons on N, O, S and halogens are free to move, so the names are of the starting forms.", "total_charge": 0, "method": {"search": "A learned potential (OrbMol-v2), with a correction for the solvent that we fitted to DFT, searched at random for the complexes, intermediates and saddles, with protons passing directly or by way of the other molecules. It kept only paths on which the named etchant breaks the named bond, though a water may bind the centre too, and which leave the cluster's other bonds whole. So an attack by another of the molecules, on another bond or on a capping group may be faster. Most of that search ran on a quicker network that we taught to copy the potential, which then refined the lowest. A second search tried more of the waters on each metal, and other ways of sharing them and their protons, at the minima and saddles of the likelier paths, and a third did so again at those that then seemed to decide the barrier. DFT converged those that seemed clearly lower, and ωB97M-V chose among them. B3LYP-D4 binds each of a metal's ligands about 10 kJ/mol more weakly than ωB97M-V. That, and its liking for H₃O⁺, were then allowed for in choosing those forms, the paths and the side wells. A further search sought only a 1,2-shift, in which the oxidant's O binds one end of the bond, and the other end moves on to it as the oxidant splits. All structures are closed shells, so no path by way of radicals, or of the solid's own electrons and holes, was searched.", "structures_and_vibrations": "B3LYP-D4 in PySCF, in a C-PCM continuum of water with SMD's radii (but at least 2 Å for metals), then converged the lowest candidates, followed each saddle downhill to both its ends by relaxations in short steps, and gave the vibrations, by differences of its forces. Its basis is def2-SVP on H to F, and def2-TZVP on heavier atoms without the main groups' f functions, with diffuse functions on N, chalcogens and halogens. Every structure, vibration and energy here is from DFT or beyond. ", "energies": "Final energies are single points by PySCF, in the def2-TZVPD basis with density fitting, in SMD's continuum of water at 25 °C, with SMD18's radii for Br and I and at least 2 Å for each metal. Elements past Kr have def2's scalar-relativistic core potentials, and there is no other relativity, no spin–orbit coupling and no counterpoise correction. The second continuum is C-PCM, with 1.2 times the van der Waals radii (1.32 Å for H, and at least 2.4 Å for metals) and no surface tensions. The values in a vacuum are on the same structures. There most ions with two or more negative charges don't bind their last electrons, which only the basis holds in. CCSD(T) is a composite estimate of its basis limit in a vacuum, with ωB97M-V's solvation energy added: Hartree–Fock in quadruple zeta, MP2's correlation extrapolated from triple and quadruple zeta (both by PySCF), and Psi4's DLPNO-CCSD(T) less its local MP2 in triple zeta, with its normal cut-offs, but for a tight one on pairs and looser ones on triples. The bases are jun-cc-pV(n+d)Z for H, B to F and Al to Cl, cc-pwCVnZ for the d block, and aug-cc-pwCVnZ less its highest diffuse shell for the heavier p block, with core potentials from Cu on. The d block's outer cores and the heavier p block's d shells are correlated, and other cores are frozen. On 14 small reactions of ours, the local approximation was 0.014 eV (0.6% of their mean size) from canonical CCSD(T) on average, and at most 0.04 eV (3%), and bound every complex a little too weakly.", "charges_and_bond_orders": "Charges, Wiberg's bond orders (both in intrinsic atomic orbitals) and frontier levels are ωB97M-V's in SMD. Atoms are numbered by their lines in that point's own structure, and angles are in degrees.", "free_energies": "A free energy adds to each method's energy the zero-point and thermal terms of a rigid rotor and harmonic oscillator, with Grimme's free-rotor entropy for soft modes, at 1 mol/L. Each state is the lowest arrangement that was found for it, with no symmetry number or entropy of conformers, so values are for one bond. Changes of conformer and of hydrogen bonds, the moves of protons away from an intermediate's centre or within the reactants' and products' complexes, and a metal's uptake of water are all taken to be fast.", "barriers_and_rates": "The barrier is the largest rise in free energy along the path, from the separate reactants, their complex, or any intermediate that is reached before that rise's top. B3LYP-D4, with estimated thermal terms, judges which minima off the path are so reached. But where such a minimum seemed deep enough to raise the barrier, and its way in lay within about 30 kJ/mol of that top, ωB97M-V at 25 °C settles it for all methods. Every method's barrier is along the path that is lowest by ωB97M-V, which needn't be its own lowest. Rates are Eyring's, with no tunnelling or recrossing. The continuum is that of pure water at 25 °C at every temperature, which is a rough stand-in for a hot or concentrated bath, and its own entropy is counted in the energy. Bringing molecules together costs a gas's entropy here, so a barrier from the separate reactants probably grows too fast with temperature, by roughly 15 kJ/mol in 100 K, and these rates give no reliable activation energy."}, "known_errors": "These calculations missed their check against measurements, in every method. On 31 measured rates of molecules in water, ωB97M-V's barriers are 13 kJ/mol (17%) off on average, which is over a hundredfold in rate. It orders 49 of 53 clearly different pairs of molecules' rates rightly, but its differences are about as far off as the measured ones are large. Against 19 etch rates of Si, Ge and their compounds, each taken as one site's barrier, it's 27 kJ/mol (30%) off, and orders only 16 of 21 clear pairs rightly, so it doesn't predict selectivities. Its 22 activation energies are 30 kJ/mol (51%) too low on average. No molecule tested an oxidation, fluoride's attack on Si, or any bond of Si or Ge but Si–O, and nothing tested HfO₂, ZrO₂, a low-k film or any III–V compound but AlN. For metals, ωB97M-V's barriers are 15 kJ/mol (29%) too low on average for eight exchanges on dissolved Al and Ga. Against nine etch rates of metals' oxides they are 44 (54%) too low, and order only 8 of 14 clear pairs rightly. In our oxidations by peroxides, ωB97M-V is on average 14 kJ/mol (about 12% of the barrier) above CCSD(T) at 100 highest saddles whose O–O is over 1.7 Å, by up to 49, but on average level with it at 292 shorter ones. So a barrier with a long O–O is probably too high, and its choice between two mechanisms with unlike O–O lengths is unreliable. The products' complex is the lowest oxidised form that was found, which may lie further steps beyond the last saddle. In our own tests, three new searches in place of the one, with an earlier and less thorough way of following them up, moved 102 barriers by 4 kJ/mol (6%) on average, 13 of them by over 10, and by at most 26. Converging and vibrating the structures again in a triple-zeta basis on every atom moved 21 smaller cases' barriers by 1.2 kJ/mol (1.4%) on average, and by at most 4. The forces leave out the grid's response. Adding it, on a finer grid, moved 34 structures' free energies by 0.3 kJ/mol on average (0.4% of a typical barrier), and by at most 3.", "separate_reactants": {"about": "The zero of every level is the cluster alone at 1 mol/L, and the etchant together with its waters at 1 mol/L, each in the continuum. Its metal has taken up no more water there, so the other levels include any that it then binds.", "cluster": {"centre": "In2", "centre's_charge": 1.33, "centre's_neighbours": [{"atoms": "In2–As5", "group": "AsH₂, which leaves", "length_ang": 2.59, "bond_order": 0.94, "charge": -0.16}, {"atoms": "In2–O1", "group": "OH", "length_ang": 2.078, "bond_order": 0.55, "charge": -1.02, "hydrogen_bonds_accepted": 0, "angle_from_the_leaving_atom": 128}, {"atoms": "In2–O3", "group": "OH₂", "length_ang": 2.346, "bond_order": 0.23, "charge": -0.73, "hydrogen_bonds_accepted": 0, "angle_from_the_leaving_atom": 106}, {"atoms": "In2–O4", "group": "OH", "length_ang": 2.08, "bond_order": 0.55, "charge": -1.02, "hydrogen_bonds_accepted": 0, "angle_from_the_leaving_atom": 128}], "highest_filled_eV": -8.872, "lowest_empty_eV": 0.272}, "etchant_with_its_waters": {"molecules": "H₂O₂", "highest_filled_eV": -11.166}}, "mechanism": "oxidation in several steps", "lowest_path_found": [{"point": "the reactants' complex", "molecules": "AsInH₆O₃ + H₂O₂", "free_energy_at_25_C_kJ_per_mol": {"ωB97M-V": 3.5, "PBE0-D3(BJ)": -1.8, "r²SCAN-D4": -7.0, "LC-ωPBE-D3(BJ)": 7.2, "CCSD(T)": 6.8, "ωB97M-V in C-PCM": -0.3}, "energy_without_thermal_terms_by_ωB97M-V_kJ_per_mol": -54.1, "centre": "In2", "centre's_charge": 1.32, "centre's_neighbours": [{"atoms": "In2–As5", "group": "AsH₂, which leaves", "length_ang": 2.58, "bond_order": 0.99, "charge": -0.11}, {"atoms": "In2–O1", "group": "OH", "length_ang": 2.098, "bond_order": 0.5, "charge": -0.95, "hydrogen_bonds_accepted": 1, "angle_from_the_leaving_atom": 131}, {"atoms": "In2–O3", "group": "OH", "length_ang": 2.106, "bond_order": 0.49, "charge": -0.95, "hydrogen_bonds_accepted": 1, "angle_from_the_leaving_atom": 129}, {"atoms": "In2–O4", "group": "OH₂", "length_ang": 2.324, "bond_order": 0.25, "charge": -0.74, "hydrogen_bonds_accepted": 0, "angle_from_the_leaving_atom": 113}]}, {"point": "saddle 1", "what": "Between the two ends of its descents, As5–O6 forms, O6–O7 breaks and H14 moves from O6 to O7.", "unstable_mode_per_cm": "514i", "that_mode_mostly_changes": ["O6–O7", "As5–O6"], "free_energy_at_25_C_kJ_per_mol": {"ωB97M-V": 127.8, "PBE0-D3(BJ)": 98.7, "r²SCAN-D4": 65.2, "LC-ωPBE-D3(BJ)": 145.7, "CCSD(T)": 102.4, "ωB97M-V in C-PCM": 134.2}, "energy_without_thermal_terms_by_ωB97M-V_kJ_per_mol": 95.2, "centre": "In2", "centre's_charge": 1.36, "centre's_neighbours": [{"atoms": "In2–As5", "group": "AsH₂(O), which leaves", "length_ang": 2.605, "bond_order": 0.85, "charge": 0.06}, {"atoms": "In2–O1", "group": "OH", "length_ang": 2.072, "bond_order": 0.56, "charge": -1.01, "hydrogen_bonds_accepted": 0, "angle_from_the_leaving_atom": 129}, {"atoms": "In2–O3", "group": "OH", "length_ang": 2.071, "bond_order": 0.57, "charge": -1.01, "hydrogen_bonds_accepted": 0, "angle_from_the_leaving_atom": 121}, {"atoms": "In2–O4", "group": "OH₂", "length_ang": 2.316, "bond_order": 0.24, "charge": -0.72, "hydrogen_bonds_accepted": 0, "angle_from_the_leaving_atom": 101}], "other_changing_bonds": [{"atoms": "As5–O6", "length_ang": 2.322, "bond_order": 0.32}, {"atoms": "O6–O7", "length_ang": 1.762, "bond_order": 0.69}]}, {"point": "intermediate 1", "what": "an intermediate with the bond whole, and no new group other than water on the metal, after the oxidant has split", "molecules": "AsInH₆O₄ + H₂O", "free_energy_at_25_C_kJ_per_mol": {"ωB97M-V": -227.3, "PBE0-D3(BJ)": -235.5, "r²SCAN-D4": -238.6, "LC-ωPBE-D3(BJ)": -245.0, "CCSD(T)": -228.9, "ωB97M-V in C-PCM": -199.7}, "energy_without_thermal_terms_by_ωB97M-V_kJ_per_mol": -275.1, "centre": "In2", "centre's_charge": 1.43, "centre's_neighbours": [{"atoms": "In2–As5", "group": "AsH₂(O), which leaves", "length_ang": 2.621, "bond_order": 0.7, "charge": 0.84}, {"atoms": "In2–O1", "group": "OH₂", "length_ang": 2.231, "bond_order": 0.3, "charge": -0.76, "hydrogen_bonds_accepted": 0, "angle_from_the_leaving_atom": 104}, {"atoms": "In2–O3", "group": "OH", "length_ang": 2.058, "bond_order": 0.59, "charge": -1.0, "hydrogen_bonds_accepted": 0, "angle_from_the_leaving_atom": 123}, {"atoms": "In2–O4", "group": "OH", "length_ang": 2.059, "bond_order": 0.59, "charge": -1.0, "hydrogen_bonds_accepted": 0, "angle_from_the_leaving_atom": 121}], "imaginary_modes_counted_as_real_per_cm": ["7i"]}, {"point": "saddle 2", "what": "Between the two ends of its descents, H14 moves from O1 to O6 and H15 moves from O6 to O7.", "unstable_mode_per_cm": "1147i", "that_mode_mostly_changes": ["O6–H14", "O7–H15", "O1–H14", "O6–H15"], "free_energy_at_25_C_kJ_per_mol": {"ωB97M-V": -228.5, "PBE0-D3(BJ)": -241.2, "r²SCAN-D4": -247.7, "LC-ωPBE-D3(BJ)": -251.4, "CCSD(T)": -225.5, "ωB97M-V in C-PCM": -202.7}, "energy_without_thermal_terms_by_ωB97M-V_kJ_per_mol": -261.9, "note": "By ωB97M-V, with the thermal terms, it lies under a neighbouring minimum, and so is no barrier from that side.", "centre": "In2", "centre's_charge": 1.46, "centre's_neighbours": [{"atoms": "In2–As5", "group": "AsH₂(O), which leaves", "length_ang": 2.64, "bond_order": 0.65, "charge": 0.81}, {"atoms": "In2–O1", "group": "OH₂", "length_ang": 2.152, "bond_order": 0.39, "charge": -0.84, "hydrogen_bonds_accepted": 0, "angle_from_the_leaving_atom": 102}, {"atoms": "In2–O3", "group": "OH", "length_ang": 2.064, "bond_order": 0.58, "charge": -1.0, "hydrogen_bonds_accepted": 0, "angle_from_the_leaving_atom": 118}, {"atoms": "In2–O4", "group": "OH", "length_ang": 2.061, "bond_order": 0.59, "charge": -1.0, "hydrogen_bonds_accepted": 0, "angle_from_the_leaving_atom": 118}], "other_changing_bonds": [{"atoms": "O1–H14", "length_ang": 1.193, "bond_order": 0.44}, {"atoms": "O6–H14", "length_ang": 1.227, "bond_order": 0.41}, {"atoms": "O6–H15", "length_ang": 1.171, "bond_order": 0.46}, {"atoms": "O7–H15", "length_ang": 1.254, "bond_order": 0.39}], "other_imaginary_modes_counted_as_real_per_cm": ["49i"]}, {"point": "intermediate 2", "what": "an intermediate with the bond whole, and no new group other than water on the metal, after the oxidant has split", "molecules": "AsInH₆O₄ + H₂O", "free_energy_at_25_C_kJ_per_mol": {"ωB97M-V": -252.0, "PBE0-D3(BJ)": -253.0, "r²SCAN-D4": -254.5, "LC-ωPBE-D3(BJ)": -268.0, "CCSD(T)": -253.9, "ωB97M-V in C-PCM": -226.0}, "energy_without_thermal_terms_by_ωB97M-V_kJ_per_mol": -299.0, "centre": "In2", "centre's_charge": 1.48, "centre's_neighbours": [{"atoms": "In2–As5", "group": "AsH₂(O), which leaves", "length_ang": 2.69, "bond_order": 0.57, "charge": 0.78}, {"atoms": "In2–O1", "group": "OH", "length_ang": 2.067, "bond_order": 0.58, "charge": -1.0, "hydrogen_bonds_accepted": 0, "angle_from_the_leaving_atom": 110}, {"atoms": "In2–O3", "group": "OH", "length_ang": 2.062, "bond_order": 0.58, "charge": -1.0, "hydrogen_bonds_accepted": 0, "angle_from_the_leaving_atom": 111}, {"atoms": "In2–O4", "group": "OH", "length_ang": 2.083, "bond_order": 0.51, "charge": -0.95, "hydrogen_bonds_accepted": 1, "angle_from_the_leaving_atom": 107}], "imaginary_modes_counted_as_real_per_cm": ["8i"]}, {"point": "saddle 3", "what": "Between the two ends of its descents, In2–O6 forms.", "unstable_mode_per_cm": "137i", "that_mode_mostly_changes": ["In2–O6"], "free_energy_at_25_C_kJ_per_mol": {"ωB97M-V": -241.2, "PBE0-D3(BJ)": -232.7, "r²SCAN-D4": -239.0, "LC-ωPBE-D3(BJ)": -252.2, "CCSD(T)": -241.3, "ωB97M-V in C-PCM": -218.3}, "energy_without_thermal_terms_by_ωB97M-V_kJ_per_mol": -285.0, "centre": "In2", "centre's_charge": 1.45, "centre's_neighbours": [{"atoms": "In2–As5", "group": "AsH₂(O), which leaves", "length_ang": 2.705, "bond_order": 0.54, "charge": 0.77}, {"atoms": "In2–O1", "group": "OH", "length_ang": 2.088, "bond_order": 0.55, "charge": -1.02, "hydrogen_bonds_accepted": 0, "angle_from_the_leaving_atom": 105}, {"atoms": "In2–O3", "group": "OH", "length_ang": 2.067, "bond_order": 0.57, "charge": -1.01, "hydrogen_bonds_accepted": 0, "angle_from_the_leaving_atom": 111}, {"atoms": "In2–O4", "group": "OH", "length_ang": 2.075, "bond_order": 0.56, "charge": -1.01, "hydrogen_bonds_accepted": 0, "angle_from_the_leaving_atom": 110}, {"atoms": "In2–O6", "group": "OH₂", "length_ang": 2.823, "bond_order": 0.09, "charge": -0.73, "hydrogen_bonds_accepted": 1, "angle_from_the_leaving_atom": 75}]}, {"point": "intermediate 3", "what": "an intermediate with the bond whole, after the oxidant has split", "molecules": "AsInH₈O₅", "free_energy_at_25_C_kJ_per_mol": {"ωB97M-V": -252.0, "PBE0-D3(BJ)": -242.2, "r²SCAN-D4": -253.0, "LC-ωPBE-D3(BJ)": -260.1, "CCSD(T)": -255.7, "ωB97M-V in C-PCM": -239.5}, "energy_without_thermal_terms_by_ωB97M-V_kJ_per_mol": -298.6, "centre": "In2", "centre's_charge": 1.49, "centre's_neighbours": [{"atoms": "In2–As5", "group": "AsH₂(O), which leaves", "length_ang": 2.868, "bond_order": 0.42, "charge": 0.71}, {"atoms": "In2–O1", "group": "OH", "length_ang": 2.066, "bond_order": 0.57, "charge": -1.0, "hydrogen_bonds_accepted": 0, "angle_from_the_leaving_atom": 99}, {"atoms": "In2–O3", "group": "OH", "length_ang": 2.063, "bond_order": 0.58, "charge": -1.0, "hydrogen_bonds_accepted": 0, "angle_from_the_leaving_atom": 98}, {"atoms": "In2–O4", "group": "OH", "length_ang": 2.099, "bond_order": 0.49, "charge": -0.97, "hydrogen_bonds_accepted": 1, "angle_from_the_leaving_atom": 80}, {"atoms": "In2–O7", "group": "OH₂", "length_ang": 2.337, "bond_order": 0.23, "charge": -0.72, "hydrogen_bonds_accepted": 0, "angle_from_the_leaving_atom": 173}]}, {"point": "saddle 4", "what": "Between the two ends of its descents, In2–As5 breaks.", "unstable_mode_per_cm": "46i", "that_mode_mostly_changes": ["In2–As5"], "free_energy_at_25_C_kJ_per_mol": {"ωB97M-V": -236.0, "PBE0-D3(BJ)": -223.1, "r²SCAN-D4": -233.5, "LC-ωPBE-D3(BJ)": -239.9, "CCSD(T)": -237.8, "ωB97M-V in C-PCM": -221.6}, "energy_without_thermal_terms_by_ωB97M-V_kJ_per_mol": -285.9, "centre": "In2", "centre's_charge": 1.56, "centre's_neighbours": [{"atoms": "In2–As5", "group": "AsH₂(O), which leaves", "length_ang": 3.193, "bond_order": 0.25, "charge": 0.65}, {"atoms": "In2–O1", "group": "OH", "length_ang": 2.072, "bond_order": 0.54, "charge": -0.95, "hydrogen_bonds_accepted": 1, "angle_from_the_leaving_atom": 74}, {"atoms": "In2–O3", "group": "OH", "length_ang": 2.075, "bond_order": 0.56, "charge": -1.01, "hydrogen_bonds_accepted": 0, "angle_from_the_leaving_atom": 168}, {"atoms": "In2–O4", "group": "OH", "length_ang": 2.051, "bond_order": 0.6, "charge": -0.99, "hydrogen_bonds_accepted": 0, "angle_from_the_leaving_atom": 81}, {"atoms": "In2–O6", "group": "OH₂", "length_ang": 2.265, "bond_order": 0.27, "charge": -0.71, "hydrogen_bonds_accepted": 0, "angle_from_the_leaving_atom": 76}]}, {"point": "the products' complex", "molecules": "AsInH₆O₄ + H₂O", "free_energy_at_25_C_kJ_per_mol": {"ωB97M-V": -258.6, "PBE0-D3(BJ)": -245.2, "r²SCAN-D4": -253.6, "LC-ωPBE-D3(BJ)": -261.2, "CCSD(T)": -264.6, "ωB97M-V in C-PCM": -250.5}, "energy_without_thermal_terms_by_ωB97M-V_kJ_per_mol": -305.8, "centre": "In2", "centre's_charge": 1.63, "centre's_neighbours": [{"atoms": "In2–As5", "group": "AsH₂(O), which leaves", "length_ang": 3.575, "bond_order": 0.05, "charge": 0.61}, {"atoms": "In2–O1", "group": "OH", "length_ang": 2.049, "bond_order": 0.61, "charge": -1.0, "hydrogen_bonds_accepted": 0}, {"atoms": "In2–O3", "group": "OH", "length_ang": 2.07, "bond_order": 0.55, "charge": -0.95, "hydrogen_bonds_accepted": 1}, {"atoms": "In2–O4", "group": "OH", "length_ang": 2.048, "bond_order": 0.6, "charge": -0.99, "hydrogen_bonds_accepted": 0}, {"atoms": "In2–O6", "group": "OH(As)", "length_ang": 2.199, "bond_order": 0.32, "charge": -0.8, "hydrogen_bonds_accepted": 0}]}], "barrier": {"at_25_C_kJ_per_mol": {"ωB97M-V": 127.8, "PBE0-D3(BJ)": 100.5, "r²SCAN-D4": 72.2, "LC-ωPBE-D3(BJ)": 145.7, "CCSD(T)": 102.4, "ωB97M-V in C-PCM": 134.4}, "range_over_the_methods_kJ_per_mol": 73.5, "that_range_as_percent_of_ωB97M-V's_barrier": 58, "by_ωB97M-V_it_runs": "from the separate reactants to saddle 1", "its_parts_by_ωB97M-V_kJ_per_mol": {"energy_in_a_vacuum": 93.6, "the_continuum": 1.6, "zero_point_energy": -3.8, "thermal_enthalpy": 3.3, "minus_T_times_entropy": 33.2}, "the_same_rise_by_the_structures'_B3LYP-D4_kJ_per_mol": 83.5}, "rates": [{"celsius": 25, "barrier_by_ωB97M-V_kJ_per_mol": 127.8, "log10_of_the_rate_per_second_with_1_mol_per_L_of_etchant": {"ωB97M-V": -9.6, "PBE0-D3(BJ)": -4.8, "r²SCAN-D4": 0.1, "LC-ωPBE-D3(BJ)": -12.7, "CCSD(T)": -5.1, "ωB97M-V in C-PCM": -10.8}}, {"celsius": 80, "barrier_by_ωB97M-V_kJ_per_mol": 134.4, "log10_of_the_rate_per_second_with_1_mol_per_L_of_etchant": {"ωB97M-V": -7.0, "PBE0-D3(BJ)": -2.7, "r²SCAN-D4": 2.3, "LC-ωPBE-D3(BJ)": -9.7, "CCSD(T)": -3.2, "ωB97M-V in C-PCM": -7.9}}], "other_minima": [{"point": "intermediate 4", "what": "an intermediate with the bond whole, and a new group other than water on the metal", "molecules": "AsInH₆O₄ + H₂O", "free_energy_at_25_C_kJ_per_mol": {"ωB97M-V": 9.9, "PBE0-D3(BJ)": 3.5, "r²SCAN-D4": -2.5, "LC-ωPBE-D3(BJ)": 14.4, "CCSD(T)": 11.8, "ωB97M-V in C-PCM": 9.9}, "energy_without_thermal_terms_by_ωB97M-V_kJ_per_mol": -45.2, "centre": "In2", "centre's_charge": 1.31, "centre's_neighbours": [{"atoms": "In2–As5", "group": "AsH₂, which leaves", "length_ang": 2.578, "bond_order": 1.0, "charge": -0.1}, {"atoms": "In2–O1", "group": "OH", "length_ang": 2.09, "bond_order": 0.51, "charge": -0.97, "hydrogen_bonds_accepted": 1, "angle_from_the_leaving_atom": 137}, {"atoms": "In2–O4", "group": "OH₂", "length_ang": 2.277, "bond_order": 0.28, "charge": -0.74, "hydrogen_bonds_accepted": 0, "angle_from_the_leaving_atom": 110}, {"atoms": "In2–O7", "group": "O(O)", "length_ang": 2.174, "bond_order": 0.42, "charge": -0.6, "hydrogen_bonds_accepted": 1, "angle_from_the_leaving_atom": 127}]}, {"point": "intermediate 5", "what": "an intermediate with the bond whole, and a new group other than water on the metal", "molecules": "AsInH₆O₄ + H₂O", "free_energy_at_25_C_kJ_per_mol": {"ωB97M-V": 13.7, "PBE0-D3(BJ)": 5.5, "r²SCAN-D4": 1.1, "LC-ωPBE-D3(BJ)": 17.2, "CCSD(T)": 17.1, "ωB97M-V in C-PCM": 9.3}, "energy_without_thermal_terms_by_ωB97M-V_kJ_per_mol": -42.7, "centre": "In2", "centre's_charge": 1.31, "centre's_neighbours": [{"atoms": "In2–As5", "group": "AsH₂, which leaves", "length_ang": 2.58, "bond_order": 0.99, "charge": -0.11}, {"atoms": "In2–O1", "group": "OH", "length_ang": 2.102, "bond_order": 0.49, "charge": -0.95, "hydrogen_bonds_accepted": 1, "angle_from_the_leaving_atom": 129}, {"atoms": "In2–O4", "group": "OH", "length_ang": 2.091, "bond_order": 0.52, "charge": -0.95, "hydrogen_bonds_accepted": 1, "angle_from_the_leaving_atom": 129}, {"atoms": "In2–O7", "group": "OH(O)", "length_ang": 2.426, "bond_order": 0.21, "charge": -0.41, "hydrogen_bonds_accepted": 0, "angle_from_the_leaving_atom": 113}]}], "net_reaction": {"about": "That bond's reaction with the neutral reagent, between separate molecules in the continuum with no explicit water, each at 1 mol/L but for water, which is pure. The form of [OH][In]([OH])(<-[OH2])[O][AsH2] that is used has OH(As)(In) and OH(In) in place of the named form's O(As)(In) and OH₂(In), since none was found that is clearly lower by ωB97M-V. The path's own products may differ from these, as by taking up water. Against eight measured equilibria, ωB97M-V's net reactions are 28 kJ/mol (109%) too favourable for the four in which HF replaces a borate's OH, and 6 (47%) off on average for the rest.", "smiles": "OO + [OH][In]([OH])(<-[OH2])[AsH2] >> O + [OH][In]([OH])(<-[OH2])[O][AsH2]", "free_energy_at_25_C_kJ_per_mol": {"ωB97M-V": -264.9, "PBE0-D3(BJ)": -246.2, "r²SCAN-D4": -252.5, "LC-ωPBE-D3(BJ)": -268.7, "CCSD(T)": -273.3, "ωB97M-V in C-PCM": -247.3}, "energy_without_thermal_terms_by_ωB97M-V_kJ_per_mol": -275.0}, "other_saddles_or_held_points": {"about": "These are the structures' own B3LYP-D4 energies, with no thermal terms, above the reactants' complex. None is on the paths above.", "list": [{"between": ["an intermediate with the bond whole, after the oxidant has split", "an intermediate with the bond whole, after the oxidant has split"], "is_a_saddle": true, "energy_kJ_per_mol": -204.4, "changing_bonds_ang": ["O–H 1.23", "O–H 1.17", "O–H 1.25", "O–H 1.19"]}, {"between": ["the reactants' complex", "intermediate 5"], "is_a_saddle": true, "energy_kJ_per_mol": 24.6, "changing_bonds_ang": ["In–O 2.81"]}, {"between": ["the reactants' complex", "intermediate 4"], "is_a_saddle": true, "energy_kJ_per_mol": 47.1, "changing_bonds_ang": ["In–O 2.54", "O–H 1.15", "O–H 1.30"]}, {"between": ["the reactants' complex", "the products' complex"], "is_a_saddle": true, "energy_kJ_per_mol": 122.4, "changing_bonds_ang": ["In–As 2.72", "In–O 2.27", "As–O 2.81", "O–O 1.80"]}, {"between": ["the products' complex", "intermediate 4"], "is_a_saddle": true, "energy_kJ_per_mol": 126.9, "changing_bonds_ang": ["In–As 2.79", "O–H 1.03", "As–O 2.52", "O–O 1.85"]}]}, "starts_in_the_search": 14860, "doubts": ["Some of these results are doubtful; see the notes after them."], "series": ["In(OH)₂(H₂O) bound to an element of group V, in which what changes is the group that leaves", "M(OH)₂(H₂O)–AsH₂, in which what changes is the element M", "In(OH)₂(H₂O)–AsH₂ with each etchant"], "structures_ang": {"the separate cluster": ["O -0.539 2.284 -0.703", "In -0.107 0.570 0.389", "O -0.529 -0.839 -1.438", "O -1.982 0.349 1.265", "As 2.180 -0.184 1.342", "H 0.273 2.638 -1.095", "H -0.407 -1.780 -1.226", "H -1.444 -0.767 -1.762", "H -1.946 -0.334 1.951", "H 2.767 -0.292 -0.064", "H 1.734 -1.646 1.341"], "the reactants' complex": ["O 0.294 -0.696 1.849", "In -0.843 -0.579 0.090", "O -1.143 1.484 0.389", "O 1.143 -0.227 -1.065", "As -2.374 -2.302 -1.069", "O 1.683 1.529 1.833", "O 1.406 2.018 0.498", "H 0.787 -1.529 1.895", "H -1.676 1.876 -0.319", "H 1.486 0.604 -0.648", "H 1.022 -0.022 -2.007", "H -1.177 -3.207 -1.351", "H -2.221 -1.570 -2.401", "H 1.222 0.624 1.854", "H 0.390 1.997 0.452"], "saddle 1": ["O 1.391 0.315 -3.164", "In 0.566 -0.520 -1.457", "O 0.532 -2.560 -1.814", "O 2.547 -0.433 -0.260", "As -1.091 0.554 0.243", "O -2.068 0.672 2.346", "O -2.889 0.880 3.892", "H 1.244 1.274 -3.159", "H 1.048 -2.748 -2.613", "H 2.512 -0.917 0.583", "H 3.300 -0.813 -0.744", "H -0.702 2.005 0.034", "H -2.326 0.595 -0.635", "H -1.529 -0.071 2.674", "H -2.535 1.767 4.072"], "intermediate 1": ["O 0.378 0.025 -1.814", "In -1.302 0.108 -0.347", "O -2.569 -1.288 -1.171", "O -2.129 1.922 -0.859", "As -0.122 -0.242 1.968", "O 2.582 -0.007 -0.461", "O 1.587 -0.313 1.906", "H 0.344 -0.765 -2.380", "H -2.375 -2.164 -0.803", "H 3.019 0.858 -0.486", "H -1.756 2.621 -0.299", "H -0.521 0.836 2.948", "H -0.625 -1.495 2.648", "H 1.278 0.005 -1.334", "H 2.209 -0.102 0.484"], "saddle 2": ["O 0.475 0.101 -1.802", "In -1.225 0.182 -0.484", "O -2.503 -1.306 -1.125", "O -2.036 2.017 -0.955", "As -0.111 -0.090 1.893", "O 2.457 -0.247 -0.460", "O 1.601 -0.378 1.804", "H 0.391 -0.615 -2.452", "H -2.244 -2.147 -0.716", "H 3.023 0.536 -0.532", "H -2.386 2.431 -0.151", "H -0.294 1.099 2.802", "H -0.675 -1.217 2.719", "H 1.476 -0.074 -1.177", "H 2.050 -0.292 0.636"], "intermediate 2": ["O 3.017 0.878 0.128", "In 1.046 0.540 0.647", "O 0.785 0.562 2.693", "O -0.253 2.014 -0.049", "As 0.211 -1.800 -0.385", "O -2.405 0.708 -0.866", "O -1.489 -1.793 -0.926", "H 3.129 0.717 -0.822", "H -1.848 -0.857 -0.892", "H -1.615 1.251 -0.560", "H -3.081 0.833 -0.183", "H 0.224 -3.004 0.515", "H 0.934 -2.315 -1.601", "H 1.182 -0.233 3.081", "H 0.161 2.499 -0.779"], "saddle 3": ["O 2.818 0.671 0.574", "In 0.738 0.580 0.420", "O 0.063 0.645 2.372", "O 0.082 2.101 -0.830", "As 0.230 -1.823 -0.714", "O -2.063 0.486 0.081", "O -1.521 -1.929 -1.100", "H 3.210 0.538 -0.303", "H -1.921 -1.102 -0.741", "H -2.019 1.329 -0.400", "H -2.587 0.661 0.877", "H 0.448 -3.090 0.070", "H 0.843 -2.179 -2.041", "H 0.828 0.576 2.964", "H 0.852 2.536 -1.227"], "intermediate 3": ["O -1.409 1.657 -0.947", "In -0.092 0.633 0.271", "O -0.191 0.679 2.332", "O 1.604 -0.273 -0.572", "As -1.112 -2.019 -0.120", "O 0.402 -2.691 -0.867", "O 0.989 2.694 0.482", "H -2.001 1.017 -1.371", "H -0.582 -0.150 2.646", "H 1.826 0.177 -1.403", "H 1.270 3.067 -0.370", "H -2.131 -2.458 -1.149", "H -1.383 -3.082 0.922", "H 1.797 2.652 1.020", "H 1.012 -1.903 -0.873"], "saddle 4": ["O -0.783 -0.344 1.759", "In 0.901 -0.173 0.564", "O 2.331 -1.510 1.254", "O 1.904 1.565 0.143", "As -1.428 1.398 -0.953", "O 0.537 -1.400 -1.305", "O -2.681 0.888 0.281", "H -0.886 -1.272 2.022", "H 1.890 -2.257 1.687", "H 2.812 1.481 0.475", "H -2.143 0.367 0.934", "H -1.738 2.889 -0.967", "H -2.238 1.088 -2.203", "H 0.184 -0.877 -2.047", "H 1.336 -1.842 -1.642"], "the products' complex": ["O -1.573 -2.498 0.309", "In 0.029 -1.238 0.516", "O 1.372 -1.312 -1.058", "O 0.933 -0.940 2.330", "As -0.974 2.098 1.317", "O -0.737 0.761 0.015", "O 0.889 1.132 -2.051", "H -1.873 -2.783 1.186", "H 1.150 0.189 -1.851", "H 0.456 1.103 -2.918", "H 0.353 -1.267 3.034", "H -1.446 3.142 0.307", "H 0.465 2.610 1.269", "H -0.219 1.080 -0.783", "H 1.176 -2.076 -1.622"], "intermediate 4": ["O -1.108 0.576 1.941", "In -1.004 -0.056 -0.048", "O 2.608 0.380 -0.433", "O 0.321 1.697 -0.643", "As -2.674 -0.560 -1.947", "O 0.930 -1.165 1.960", "O 0.729 -1.244 0.510", "H -1.940 0.297 2.351", "H 1.268 1.364 -0.634", "H 0.150 2.018 -1.544", "H 0.218 -0.525 2.235", "H -1.582 -1.277 -2.738", "H -3.116 -1.850 -1.259", "H 3.187 0.670 0.288", "H 2.013 -0.324 -0.038"], "intermediate 5": ["O -1.026 0.584 1.847", "In -1.048 0.325 -0.239", "O 2.599 0.503 -0.339", "O 0.335 1.823 -0.704", "As -2.846 -0.762 -1.735", "O 0.786 -1.268 1.820", "O 0.742 -1.192 0.377", "H -1.862 0.285 2.237", "H 1.836 1.134 -0.509", "H 0.208 2.124 -1.617", "H 0.095 -0.562 2.057", "H -1.785 -1.152 -2.762", "H -2.701 -2.082 -0.980", "H 3.100 0.889 0.396", "H 1.568 -0.650 0.150"]}, "notes_on_the_results": {"doubts": ["The structures' own method gives a barrier 44 kJ/mol lower, so ωB97M-V's own saddle may lie elsewhere."]}, "run_times": ["search by a learned potential (OrbMol-v2) plus a model of solvation, 7 runs (11 to 15 atoms): 40 to 1,391 s each on 16 vCPUs (AMD EPYC, Intel Xeon).", "convergence of saddles, with the descents to their ends, by B3LYP-D4 in C-PCM water, in PySCF, 11 runs (15 atoms): 213 to 1,362 s each on 8 vCPUs (AMD EPYC, Intel Xeon).", "relaxation of the lowest candidates by B3LYP-D4 in C-PCM water, in PySCF, 8 runs (15 atoms): 42 to 749 s each on 8 vCPUs (AMD EPYC).", "search by a learned potential (OrbMol-v2) plus a model of solvation, 2 runs (15 atoms): 215 to 310 s each on 32 vCPUs (AMD EPYC).", "vibrations by B3LYP-D4 in C-PCM water, in PySCF, 13 runs (12 to 15 atoms): 110 to 406 s each on 16 vCPUs (AMD EPYC, Intel Xeon).", "def2-TZVPD single points in PySCF, in four functionals in SMD water, and in ωB97M-V also in C-PCM and a vacuum, 19 runs (3 to 15 atoms): 18 to 372 s each on 4 vCPUs (AMD EPYC, Intel Xeon).", "relaxation of the lowest candidates by B3LYP-D4 in C-PCM water, in PySCF, 5 runs (3 to 12 atoms): 17 to 313 s each on 4 vCPUs (AMD EPYC, Intel Xeon).", "vibrations by B3LYP-D4 in C-PCM water, in PySCF, 3 runs (3 to 11 atoms): 7 to 252 s each on 4 vCPUs (AMD EPYC).", "search by a learned potential (OrbMol-v2) plus a model of solvation, 2 runs (3 to 4 atoms): 10 to 60 s each on 4 vCPUs (AMD EPYC)."]}